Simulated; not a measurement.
{"title": "HF breaking the last Si–Ge back bond of (*Ge)SiF₃, on Si₀.₅Ge₀.₅(100)-(2×1), with one F on each dimer atom (after 2 F₂), at site 4", "sort": "cleavage of the last back bond", "process": "chemical etching, by neutral molecules or atoms in a vacuum, with no ions, light or solvent", "equation": "(*Ge)SiF₃ + HF(g) → *GeH + SiF₄(g)", "notation": "A star marks an atom that is bound to the rest of the solid, a dot a dangling bond, and (g) one molecule or atom in the gas.", "surface": "Si₀.₅Ge₀.₅(100)-(2×1), with one F on each dimer atom. It was made from the H-ended face, with F in place of each H. The surface had already been through (*Ge)₂(*GeF)SiF + F₂(g) → (*Ge)₂SiF₂ + *GeF₂. Then came (*Ge)₂SiF₂ + F₂(g) → (*Ge)SiF₃ + *GeF. Each earlier step gave the lowest such product that a search found, whatever its barrier.", "molecules": ["HF, hydrogen fluoride"], "series": [{"series": "A molecule breaks one of a surface atom's bonds (the proton's relay: none; the surface: Si₀.₅Ge₀.₅(100)-(2×1), with one F on each dimer atom; the site: 4; the bond: to *Ge (a back bond); the atom's end groups: F₃; the atom's bonds to the solid: 1; the earlier steps: 2 × F₂)", "what_changes": "the etchant", "here": "HF"}, {"series": "A molecule breaks one of a surface atom's bonds (the etchant: HF; the proton's relay: none; the atom's end groups: F₃; the atom's bonds to the solid: 1; the earlier steps: 2 × F₂; the kind of bond: one to the solid)", "what_changes": "the surface and its site", "here": "Si₀.₅Ge₀.₅(100)-(2×1), with one F on each dimer atom; site 4; (*Ge)SiF₃; bond to *Ge (a back bond)"}, {"series": "A molecule breaks one of a surface atom's bonds (the etchant: HF; the proton's relay: none; the surface: Si₀.₅Ge₀.₅(100)-(2×1), with one F on each dimer atom; the site: 4; the atom's end groups at first: F; the kind of bond: one to the solid; the earlier steps' gas: F₂)", "what_changes": "the number of earlier steps on that atom, and where an atom has unlike bonds the one that breaks", "here": "2, (*Ge)SiF₃, bond to *Ge (a back bond)"}, {"series": "A molecule breaks one of a surface atom's bonds (the etchant: HX; the proton's relay: none; the surface: Si₀.₅Ge₀.₅(100)-(2×1), with one X on each dimer atom; the site: atom 53, (*Ge)SiX₃; the bond: to *Ge (a back bond); the atom's end groups: X₃; the atom's bonds to the solid: 1; the earlier steps: 2 × X₂)", "what_changes": "the halogen X", "here": "F"}], "method": {"slab": "The slab was cut from the bulk crystal, with 7 atomic layers and an H-capped back. The lowest 2 layers and their H are held. For this record DFT relaxed all but the 32 held atoms of the slab's 84 (Ge₂₈Si₂₈H₁₆F₁₂), in a periodic cell of 11.07 by 11.07 Å at 90° (1.22 nm²) that is 25 Å high.", "dft": "Plane-wave PAW DFT, with a cutoff of 570 eV (around which the plane waves fade out), a 2×2 mesh of k-points shifted from Γ by 0.5 and 0.5 of a step, Gaussian smearing of 0.01 eV and a dipole correction. Each gas is one molecule in a box, at the same cutoff. Structures were converged on r²SCAN+rVV10's own forces, to 0.03 eV/Å unless a doubt says otherwise, by our optimiser, in which a learned potential only chooses the next point. Each energy is then a single point with a search for lower electronic states, magnetic ones included. The values in HSE06-D3(BJ), rev-vdW-DF2, RPBE and ωB97M-V are such single points on r²SCAN+rVV10's structures, and not those methods' own minima or saddles. RPBE has no dispersion term, so can put a state that dispersion binds, as it does a large adsorbed molecule, far too high.", "search": "Paths were searched with the potential PET-MAD (PET-MAD-S 1.6, learned from r²SCAN without spin), with D3(BJ) added. From 1 choice of reacting atoms it relaxed 95 poses with the bonds half made, tried to climb from 2 of them to saddles, and drove the bonds from 26 other starts, and found 4 paths, repeats included. 4 of the lowest paths were then tried in DFT. The record gives one that runs downhill from the gas if there is one, and otherwise the lowest, preferring those without side reactions. Each saddle has a negative curvature in DFT, and was followed down on both sides. A lower path, or another reaction altogether, may exist. Any barrier between the gas and the path's start wasn't searched for in DFT. Beside those counts, a second search from 21 new starts, with another learned potential, offered DFT no further path. The lowest product was also sought by a second search, from new starts.", "clusters": "A value “on a cluster” is the slab's in HSE06-D3(BJ), plus the named method's less HSE06-D3(BJ)'s on H19F5Ge7Si5, which is cut from each structure around the reacting atoms, with H on its 18 cut bonds. A gas is its own cluster. Those runs are the DFT code's, all-electron and scalar-relativistic, with the functionals in x2c-TZVPPall with added diffuse functions, and with no counterpoise correction. Whatever the cluster leaves out, such as most of a molecule's binding by dispersion, stays the hybrid's. As a test of the cut, the change from r²SCAN+rVV10 to HSE06-D3(BJ) in the reaction energy differs by 0.05 eV between cluster and slab, or 5% of that value.", "zero_point_terms": "They are harmonic, from the vibrations of 12 atoms at and around the reacting bonds, with all the others held.", "warnings": "The optimiser's points go through the program's interface for dynamics, which can warn of a trajectory's energy whenever the search jumps to an unrelated structure. A real change of electronic state at a given structure shows against its single point, and is then listed as a doubt."}, "known_errors": ["Where 17 saddles from the same search were set against experiments, mostly for small molecules on silicon and metals, r²SCAN+rVV10's energy from the gas was off by 0.38 eV on average (70% of their mean size), and too low in 16. Against seven measured activation energies of eliminations from silanes, halodisilanes and germanes in the gas, r²SCAN+rVV10 with zero-point terms was off by 0.18 eV on average (8%), and missed our mark on the changes between like reactions (0.28 eV off, or about 100% of their mean size). On those molecules ωB97M-V (7%) and CCSD(T) (5%) met our marks. The highest step of one atom's removal didn't predict the measured activation energies of eight whole etches of Si and SiO₂, and missed our mark. Three of those, all by halogens or their atoms, had a stage for which no path to a stable product was found, and the other five were off by 0.8 eV on average (about 80%).", "In a random 44 steps with a whole barrier, a harder search from another seed moved that by a mean 0.04 eV (3%), and lowered no highest saddle by over 0.05 eV, but in two it found only a barrier 0.3 or 0.5 eV (5 or 48%) higher. Of eight with a partial or stray path, it lowered one by 1.05 eV (75% of those barriers' mean). Of 11 with no barrier, it gave a saddle in one. ", "Energies are electronic ones, extrapolated to no smearing, with no zero-point, thermal or entropy terms and no spin–orbit coupling. They hold for this slab and coverage, and the slab's size wasn't varied for this case.", "A surface that earlier steps prepared may not be in its lowest form. ", "The earlier steps leave the group in a pit, where its neighbours' new atoms can press on it, and its leaving relieves that strain. "], "doubts": ["The alloy is one random arrangement, with each layer half Ge and every dimer Si–Ge, whereas Ge gathers at a real face.", "Some of these results are doubtful; see the notes after them."], "reacting_bonds": {"mechanism_searched": "The reacting Si atom gains F, and the Ge atom from which it parts gains H.", "site_and_mechanism": "directly", "bonds_to_form": ["Si53–F85", "Ge46–H86"], "bonds_to_break": ["F85–H86", "Si53–Ge46"]}, "outcome": "One saddle was found on the path.", "values": [{"quantity": "barrier, for a later part of the step, with further reactions", "definition": "The energy of the saddle less that of the path's start. It isn't that of the equation as written, since other bonds have changed too (in the path's start, Ge45–F84 parted).", "eV": {"r²SCAN+rVV10": 1.34, "HSE06-D3(BJ)": 1.54, "rev-vdW-DF2": 1.63, "RPBE": 2.18, "ωB97M-V on a cluster": 1.28}, "agreement": "The slab's 3 methods with dispersion span 0.29 eV, or 22% of r²SCAN+rVV10's value.", "zero_point_term_to_add_eV": {"r²SCAN+rVV10": -0.09}}, {"quantity": "saddle's energy from the gas, for a later part of the step", "definition": "The energy of the saddle less that of the reactants apart. It's negative where the saddle lies below the gas's level.", "eV": {"r²SCAN+rVV10": 0.21, "HSE06-D3(BJ)": 0.5, "rev-vdW-DF2": 0.31, "RPBE": 0.79, "ωB97M-V on a cluster": 0.45}, "agreement": "The slab's 3 methods with dispersion agree on the sign, and span 0.29 eV, or 138% of r²SCAN+rVV10's value. RPBE, without dispersion, has the same sign as r²SCAN+rVV10.", "zero_point_term_to_add_eV": {"r²SCAN+rVV10": 0.0}}, {"quantity": "reverse barrier, for a part of the step", "definition": "The energy of the saddle less that of the path's end.", "eV": {"r²SCAN+rVV10": 1.88, "HSE06-D3(BJ)": 2.0, "rev-vdW-DF2": 1.74, "RPBE": 2.17, "ωB97M-V on a cluster": 2.05}, "agreement": "The slab's 3 methods with dispersion span 0.26 eV, or 14% of r²SCAN+rVV10's value.", "zero_point_term_to_add_eV": {"r²SCAN+rVV10": -0.04}}, {"quantity": "adsorption energy", "definition": "The energy of the adsorbed complex less that of the reactants apart. It's negative where the gas binds, before it reacts. Only places near the reacting sites were searched.", "eV": {"r²SCAN+rVV10": -0.52, "HSE06-D3(BJ)": -0.37, "rev-vdW-DF2": -0.4, "RPBE": 0.01, "ωB97M-V on a cluster": -0.43}, "agreement": "The slab's 3 methods with dispersion agree on the sign, and span 0.15 eV, or 29% of r²SCAN+rVV10's value.", "zero_point_term_to_add_eV": {"r²SCAN+rVV10": 0.08}}, {"quantity": "reaction energy", "definition": "The energy of the products apart less that of the reactants apart. It's negative where the step releases energy. The surface after was relaxed from this path's end, and may not be in its lowest form.", "eV": {"r²SCAN+rVV10": -1.14, "HSE06-D3(BJ)": -1.08, "rev-vdW-DF2": -1.09, "RPBE": -1.69, "ωB97M-V on a cluster": -1.15}, "agreement": "The slab's 3 methods with dispersion agree on the sign, and span 0.06 eV, or 5% of r²SCAN+rVV10's value. RPBE, without dispersion, has the same sign as r²SCAN+rVV10.", "zero_point_term_to_add_eV": {"r²SCAN+rVV10": 0.01}}, {"quantity": "reaction energy before anything leaves", "definition": "The energy of the path's end less that of the reactants apart.", "eV": {"r²SCAN+rVV10": -1.66, "HSE06-D3(BJ)": -1.5, "rev-vdW-DF2": -1.43, "RPBE": -1.39, "ωB97M-V on a cluster": -1.59}, "agreement": "The slab's 3 methods with dispersion agree on the sign, and span 0.23 eV, or 14% of r²SCAN+rVV10's value. RPBE, without dispersion, has the same sign as r²SCAN+rVV10.", "zero_point_term_to_add_eV": {"r²SCAN+rVV10": 0.03}}, {"quantity": "desorption energy of what leaves", "definition": "The energy of the products apart less that of the path's end. It includes the surface's relaxation afterwards, and no barrier to it was searched for.", "eV": {"r²SCAN+rVV10": 0.53, "HSE06-D3(BJ)": 0.42, "rev-vdW-DF2": 0.34, "RPBE": -0.31, "ωB97M-V on a cluster": 0.44}, "agreement": "The slab's 3 methods with dispersion agree on the sign, and span 0.19 eV, or 36% of r²SCAN+rVV10's value. RPBE, without dispersion, has the opposite sign to r²SCAN+rVV10.", "zero_point_term_to_add_eV": {"r²SCAN+rVV10": -0.03}}], "notes": ["A separate search over sites and conformers found no product of this equation alone that lies more than 0.05 eV below this path's.", "No rate is given, since the barrier or the vibrations that were calculated don't support one."], "states": {"about": "All of these are r²SCAN+rVV10's, unless a key names another method. An atom's number is its place in the cell, and a bonded neighbour is any atom within about 1.3 times the sum of the covalent radii, which at a saddle can be a mere contact. Energies count from the surface before the step, with any arriving gas far away. An imaginary wavenumber is from DFT's curvature along a direction that the optimiser's model gave, so its size is a lower limit. Stiff vibrations are the harmonic ones above 1300 cm⁻¹, of the atoms around the reacting bonds alone. Bader's charges are left out where their basins were doubtful, and on a slab with covalent bonds between like atoms, where their signs can mislead. Löwdin's are on another scale, and are too positive by the electrons that their orbitals miss, as their mean shows. A slab's gap and edges are those of the whole thin slab at its k-points, surface states and underside included, so they aren't the material's own. Those points omit Γ, so they can overstate even the slab's gap, and serve only to compare states. Where a molecule has no bound empty level, its LUMO is a state of its box. The dipole is the whole cell's, and is positive where its positive end is on top.", "in_order": [{"state": "the surface before the step", "is": "a minimum", "lengths_Å": {"Si53–Ge46": 2.36}, "bonded_neighbours_Å": {"Ge46": "Si53 2.36, Ge54 2.43, Ge33 2.44, Ge38 2.45", "Si53": "F83 1.56, F81 1.59, F77 1.59, Ge46 2.36"}, "loewdin_charges_e": {"Ge46": -0.1, "Si53": 1.74, "mean of all atoms": 0.04}, "gap_eV": {"r²SCAN+rVV10": 1.58, "HSE06-D3(BJ)": 2.01}, "band_edges_from_the_vacuum_eV": {"r²SCAN+rVV10": {"highest_filled": -7.2, "lowest_empty": -5.62}, "HSE06-D3(BJ)": {"highest_filled": -7.56, "lowest_empty": -5.55}}, "dipole_e_Å": -1.47}, {"state": "the arriving gas", "is": "a molecule of HF", "lengths_Å": {"F85–H86": 0.92}, "stiff_vibrations_per_cm": [4095], "bonded_neighbours_Å": {"F85": "H86 0.92", "H86": "F85 0.92"}, "loewdin_charges_e": {"F85": -0.46, "H86": 0.53, "mean of all atoms": 0.04}, "homo_lumo_gap_eV": {"r²SCAN+rVV10": 9.73, "HSE06-D3(BJ)": 10.74}}, {"state": "the adsorbed complex", "is": "a minimum off the path, the lowest that was found with the gas whole, which may lie at another site", "energy_eV": -0.52, "lengths_Å": {"F85–H86": 0.95, "H86–F82": 1.62, "F85–Si55": 2.8}, "stiff_vibrations_per_cm": [3561], "bonded_neighbours_Å": {"Si55": "F79 1.59, Si48 2.35, Si47 2.36, Ge54 2.47", "F82": "Ge50 1.76", "F85": "H86 0.95", "H86": "F85 0.95"}, "loewdin_charges_e": {"Si55": 0.77, "F82": -0.44, "F85": -0.46, "H86": 0.49, "mean of all atoms": 0.04}, "gap_eV": {"r²SCAN+rVV10": 1.59, "HSE06-D3(BJ)": 2.02}, "dipole_e_Å": -1.4}, {"state": "the path's start", "is": "a minimum", "energy_eV": -1.13, "lengths_Å": {"Si53–F85": 2.69, "Ge46–H86": 4.15, "F85–H86": 0.94, "Si53–Ge46": 4.03}, "stiff_vibrations_per_cm": [3745], "bonded_neighbours_Å": {"Ge46": "Ge38 2.45, Ge33 2.47, Ge54 2.58, Ge45 2.96", "Si53": "F83 1.55, F84 1.56, F81 1.58, F77 1.58", "F85": "H86 0.94", "H86": "F85 0.94"}, "loewdin_charges_e": {"Ge46": 0.05, "Si53": 2.12, "F85": -0.46, "H86": 0.5, "mean of all atoms": 0.04}, "gap_eV": {"r²SCAN+rVV10": 0.74, "HSE06-D3(BJ)": 1.12}, "dipole_e_Å": -1.46, "other_bonds_since_the_reactants": "Ge45–Ge46 and Si53–F84 formed, and Ge45–F84 parted"}, {"state": "the saddle", "is": "a saddle", "energy_eV": 0.21, "lengths_Å": {"Si53–F85": 1.84, "Ge46–H86": 1.88, "F85–H86": 1.12, "Si53–Ge46": 3.69}, "angles_deg": {"H86–F85–Si53": 103, "Ge46–Si53–F85": 53, "F85–H86–Ge46": 167, "Si53–Ge46–H86": 33}, "imaginary_wavenumber_per_cm": 359, "stiff_vibrations_per_cm": [1340], "bonded_neighbours_Å": {"Ge46": "H86 1.88, Ge38 2.43, Ge54 2.44, Ge33 2.46", "Si53": "F83 1.56, F81 1.59, F77 1.61, F84 1.67, F85 1.84", "F85": "H86 1.12, Si53 1.84", "H86": "F85 1.12, Ge46 1.88"}, "loewdin_charges_e": {"Ge46": -0.19, "Si53": 2.08, "F85": -0.37, "H86": 0.31, "mean of all atoms": 0.04}, "gap_eV": {"r²SCAN+rVV10": 1.19, "HSE06-D3(BJ)": 1.59}, "dipole_e_Å": -1.45, "other_bonds_since_the_reactants": "Si53–F84 formed"}, {"state": "the path's end", "is": "a minimum", "energy_eV": -1.66, "lengths_Å": {"Si53–F85": 1.56, "Ge46–H86": 1.51, "F85–H86": 3.67, "Si53–Ge46": 4.83}, "stiff_vibrations_per_cm": [2217], "bonded_neighbours_Å": {"Ge46": "H86 1.51, Ge54 2.41, Ge33 2.42, Ge38 2.42", "Si53": "F83 1.55, F85 1.56, F81 1.57, F77 1.58", "F85": "Si53 1.56", "H86": "Ge46 1.51"}, "loewdin_charges_e": {"Ge46": 0.06, "Si53": 2.14, "F85": -0.46, "H86": 0.05, "mean of all atoms": 0.04}, "gap_eV": {"r²SCAN+rVV10": 1.59, "HSE06-D3(BJ)": 2.02}, "dipole_e_Å": -1.41}, {"state": "the surface after the step", "is": "a minimum", "lengths_Å": {"Ge46–H86": 1.52}, "stiff_vibrations_per_cm": [2169], "bonded_neighbours_Å": {"Ge46": "H86 1.52, Ge54 2.41, Ge38 2.42, Ge33 2.43", "H86": "Ge46 1.52"}, "loewdin_charges_e": {"Ge46": 0.06, "H86": 0.05, "mean of all atoms": 0.04}, "gap_eV": {"r²SCAN+rVV10": 1.58, "HSE06-D3(BJ)": 2.01}, "band_edges_from_the_vacuum_eV": {"r²SCAN+rVV10": {"highest_filled": -7.17, "lowest_empty": -5.59}, "HSE06-D3(BJ)": {"highest_filled": -7.52, "lowest_empty": -5.51}}, "dipole_e_Å": -1.45}, {"state": "the leaving gas", "is": "a molecule of SiF₄", "lengths_Å": {"Si53–F85": 1.56}, "bonded_neighbours_Å": {"Si53": "F83 1.56, F85 1.56, F81 1.56, F77 1.56", "F85": "Si53 1.56"}, "loewdin_charges_e": {"Si53": 2.19, "F85": -0.47, "mean of all atoms": 0.06}, "homo_lumo_gap_eV": {"r²SCAN+rVV10": 10.51, "HSE06-D3(BJ)": 11.53}}]}, "structures": {"about": "Positions in Å of the reacting groups and the atoms that hold them, with the vacuum along +z. The minima and saddles are r²SCAN+rVV10's. The slab is periodic in its plane, so two bonded atoms may be printed a cell apart.", "the path's start": "Ge33 2.70 5.46 12.60; Ge38 -0.05 8.26 12.38; Ge45 -1.12 4.52 13.86; Ge46 0.96 6.62 13.91; Si53 0.81 4.28 17.18; Ge54 2.07 8.65 15.05; F77 0.27 3.04 16.37; F81 1.94 4.90 16.26; F83 1.29 3.82 18.58; F84 -0.39 5.28 17.25; F85 1.80 6.47 18.41; H86 2.10 7.18 17.86", "the saddle": "Ge33 2.67 5.54 12.65; Ge38 0.00 8.29 12.44; Ge45 -1.63 3.94 13.66; Ge46 1.13 6.86 14.04; Si53 0.24 4.28 16.53; Ge54 2.24 8.81 14.99; F77 -0.02 2.76 16.07; F81 1.69 4.39 15.88; F83 -0.01 4.13 18.06; F84 -0.95 4.84 15.50; F85 0.41 6.09 16.82; H86 0.58 6.49 15.80", "the path's end": "Ge33 2.75 5.51 12.57; Ge38 -0.01 8.30 12.42; Ge45 -1.57 4.05 13.81; Ge46 1.39 7.00 13.90; Si53 0.40 3.86 17.44; Ge54 2.30 8.89 15.08; F77 0.04 2.81 16.33; F81 1.44 4.87 16.85; F83 0.98 3.14 18.69; F84 -0.91 5.06 15.12; F85 -0.88 4.64 17.88; H86 0.52 6.25 14.89"}, "notes_on_the_results": {"doubts": ["At the path's start Ge46–Si53 parted already. No saddle was located for that, and one may lie higher.", "By the path's start, Ge45–F84 parted too. The equation doesn't show that, and the energies include it."]}, "run_times": ["r²SCAN+rVV10 relaxation, with the learned potential PET-MAD choosing the steps, 15 runs (80 to 86 atoms): 41 to 235 s each on 16 vCPUs (AMD EPYC, Intel Xeon, Intel Xeon 6975P-C).", "r²SCAN+rVV10 single point, with a search for lower electronic states, 18 runs (80 to 86 atoms): 64 to 728 s each on 16 vCPUs (AMD EPYC, Intel Xeon).", "search for the lowest product with the learned potential PET-MAD and D3(BJ), 3 runs (82 to 86 atoms): 101 to 276 s each on 16 vCPUs (AMD EPYC, Intel Xeon).", "r²SCAN+rVV10 relaxation of a molecule in the DFT code, with the learned potential PET-MAD choosing the steps, 4 runs (2 to 5 atoms): 11 to 69 s each on 8 vCPUs (AMD EPYC, Intel Xeon).", "r²SCAN+rVV10 single point of a molecule in the DFT code, with a search for lower electronic states, 4 runs (2 to 5 atoms): 17 to 26 s each on 8 vCPUs (AMD EPYC).", "relaxations with the learned potential PET-MAD and D3(BJ) (84 atoms): 148 s on 8 vCPUs (Intel Xeon).", "search for the step's paths with the learned potential PET-MAD and D3(BJ) (86 atoms): 3,024 s on 16 vCPUs (Intel Xeon).", "starts for a second search with the learned potential PET-MAD and D3(BJ) (86 atoms): 246 s on 8 vCPUs (AMD EPYC).", "searches for saddles and their ends with a learned potential, and not DFT (86 atoms): 134 s on one shared H100.", "r²SCAN+rVV10 search for saddles and their ends in the DFT code, with the learned potential PET-MAD choosing the steps (86 atoms): 798 s on 16 vCPUs (AMD EPYC).", "first guesses at the step's saddles with the learned potential PET-MAD and D3(BJ) (86 atoms): 268 s on 16 vCPUs (AMD EPYC).", "relaxations with a learned potential, and not DFT (81 atoms): 14 s on one shared H100.", "checks of the proposed structures with the learned potential PET-MAD and D3(BJ) (86 atoms): 42 s on 8 vCPUs (AMD EPYC).", "rev-vdW-DF2 single point of a molecule in the DFT code, with a search for lower electronic states, 2 runs (2 to 5 atoms): 9 to 17 s each on 8 vCPUs (AMD EPYC).", "RPBE single point of a molecule in the DFT code, with a search for lower electronic states, 2 runs (2 to 5 atoms): 6 to 10 s each on 8 vCPUs (AMD EPYC).", "HSE06-D3(BJ) single point of a molecule in the DFT code, with a search for lower electronic states, 2 runs (2 to 5 atoms): 12 to 16 s each on 8 vCPUs (AMD EPYC).", "rev-vdW-DF2 single point, with a search for lower electronic states, 2 runs (84 to 86 atoms): 68 to 70 s each on 16 vCPUs (AMD EPYC).", "RPBE single point, with a search for lower electronic states, 2 runs (84 to 86 atoms): 77 to 253 s each on 16 vCPUs (AMD EPYC, Intel Xeon).", "HSE06-D3(BJ) single point, with a search for lower electronic states (84 atoms): 19 s on one H200.", "rev-vdW-DF2 single points on 4 structures in the DFT code, with a search for lower electronic states (86 atoms): 341 s on 16 vCPUs (AMD EPYC).", "RPBE single points on 4 structures in the DFT code, with a search for lower electronic states (86 atoms): 245 s on 16 vCPUs (AMD EPYC).", "HSE06-D3(BJ) single points on 4 structures in the DFT code, with a search for lower electronic states (86 atoms): 5,361 s on 16 vCPUs (AMD EPYC 9755).", "r²SCAN+rVV10 force constants by finite differences in the DFT code, 6 runs (81 to 86 atoms): 1,106 to 1,808 s each on 16 vCPUs (AMD EPYC 9755, Intel Xeon 6975P-C).", "r²SCAN+rVV10 force constants by finite differences in the DFT code, 2 runs (2 to 5 atoms): 25 to 86 s each on 8 vCPUs (AMD EPYC).", "HSE06-D3(BJ) single point, with a search for lower electronic states (86 atoms): 540 s on 16 vCPUs (AMD EPYC).", "ωB97M-V single point, with a search for lower electronic states (86 atoms): 2,038 s on 16 vCPUs (AMD EPYC).", "single points of a molecule or a capped cluster in HSE06-D3(BJ), ωB97M-V, r²SCAN+rVV10, in a triple-zeta basis, in the DFT code, 6 runs (31 to 36 atoms): 34 to 85 s each on 16 vCPUs (AMD EPYC, Intel Xeon).", "single points of a molecule or a capped cluster in HSE06-D3(BJ), ωB97M-V, r²SCAN+rVV10, in a triple-zeta basis, in the DFT code, 2 runs (2 to 5 atoms): 3 to 4 s each on 8 vCPUs (AMD EPYC)."]}